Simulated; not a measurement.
{"formula": "Ca2TaMoO6", "space_group": "C2/m", "property": "dielectric response", "method": {"name": "r²SCAN+U (U = 2.7 eV on Mo) finite displacements for the vibrations and the Born charges, by forces and Berry phases, and HSE06 perturbation theory for the electronic permittivity, at 0 K, in its magnetic order and averaged over that order's domains", "program": "dft", "known_error": "In our tests of this method on magnetic insulators in which HSE06 gave a value, most of them with a U, the electronic permittivity was typically 5% from the measured one (12 crystals, whose mean errors reached 10%), and the static one typically 7% (15, many measured at room temperature, whose mean errors reached 21%), but no tested crystal had a moment on a 4d or 5d metal."}, "notes": ["Perturbation theory here doesn't take r²SCAN with spin, so the electronic permittivity is HSE06's, on the same structure.", "The indices and the reflectance, at normal incidence, hold well below the gap and above the vibrations, and the polarisability is by Clausius and Mossotti's relation. A single permittivity is a mean over directions, and the single index and the reflectance follow from the mean electronic permittivity. The principal indices are listed lowest first, and the birefringence is their spread.", "Tensors have x along a and y in the plane of a and b, and a Born tensor is that of the atom at its site's listed position, with a row for each direction of the field. An element's sites are numbered in the structure's order.", "The listed frequencies are harmonic, at Γ and transverse, with each degenerate set given once. Stability away from Γ wasn't calculated.", "The values leave out spin–orbit coupling.", "The remaining notes are on the crystal's structure and ground state.", "The gap in r²SCAN+U may be too narrow, but a U on Mo or W can also open a gap in a crystal that is really a metal.", "r²SCAN+U can choose the wrong magnetic order, or give one to a crystal that really has none."], "values": {"static_permittivity": 24.1, "electronic_permittivity": 4.82, "ionic_permittivity": 19.3, "refractive_index": 2.19, "principal_refractive_indices": [2.168, 2.206, 2.21], "birefringence": 0.041, "reflectance_below_the_gap": 0.14, "electronic_polarisability_Å3_per_formula_unit": 16.6, "static_permittivity_tensor": [[20.0, 0, 1.8], [0, 36.2, 0], [1.8, 0, 16.0]], "electronic_permittivity_tensor": [[4.73, 0, -0.06], [0, 4.88, 0], [-0.06, 0, 4.83]], "born_charges_e": [{"site": "Ca", "mean": 2.51, "tensor": [[2.46, 0, -0.05], [0, 2.53, 0], [-0.16, 0, 2.55]]}, {"site": "Ta", "mean": 7.19, "tensor": [[7.47, 0, 0.86], [0, 7.1, 0], [-0.89, 0, 7.01]]}, {"site": "Mo", "mean": 3.52, "tensor": [[3.52, 0, -0.13], [0, 3.34, 0], [0.28, 0, 3.69]]}, {"site": "O1", "mean": -2.63, "tensor": [[-3.28, 0, -1.46], [0, -1.47, 0], [-1.18, 0, -3.15]]}, {"site": "O2", "mean": -2.62, "tensor": [[-2.33, -0.92, 0.57], [-1.12, -3.14, 1.04], [0.82, 1.09, -2.37]]}], "infrared_active_frequencies_cm-1": [96, 187, 226, 242, 244, 251, 255, 278, 308, 323, 345, 376, 524, 558, 596], "permittivity_that_each_adds": [7.63, 0.88, 0.09, 0.16, 1.97, 0.02, 0.67, 0.87, 1.48, 0.81, 1.68, 0.63, 0.8, 0.96, 0.61], "other_optical_frequencies_cm-1": [110, 124, 203, 225, 231, 329, 406, 413, 448, 632, 664, 823], "highest_polar_longitudinal_frequency_cm-1": 766}, "structure": {"cell": {"a": 9.623, "b": 5.62, "c": 5.602, "beta": 125.07}, "sites": [["Ca", "4i", 0.2506, 0, 0.7721], ["Ta", "2a", 0, 0, 0], ["Mo", "2d", 0, 0.5, 0.5], ["O", "4i", 0.2396, 0, 0.3476], ["O", "8j", 0.0605, 0.2446, 0.8203]], "relaxed_in": "r²SCAN+U (U = 2.7 eV on Mo)", "starting_structure": "a calculated one from the Alexandria database"}, "ground_state": {"method": "r²SCAN+U", "program": "dft", "energy_above_hull_meV_per_atom": 0, "magnetic_order": "antiferromagnetic"}, "notes_on_the_results": {"notes": ["Of the 19.3 that the ions add to the mean permittivity, 7.63 comes from the vibration at 96 cm⁻¹ (kinetic energy 56% Ca and 40% O), 1.97 from that at 244 cm⁻¹ (41% Ta, 29% O and 27% Mo) and 1.68 from that at 345 cm⁻¹ (76% O and 21% Mo). The polar vibrations' mean frequency, weighted by what each adds and taken over inverse squares, is 142 cm⁻¹.", "The lowest optical vibration's kinetic energy is 56% Ca and 40% O, and the highest one's 100% O.", "The structure's symmetry forbids piezoelectricity.", "For comparison, the crystal was relaxed again and calculated wholly in PBEsol, with a U of 4.38 eV on Mo. Its volume there is 1.2% smaller. Its gap on the k-mesh is then 2.42 eV. That gives a mean electronic permittivity of 5.22 and a static one of 25.2, with the lowest vibration at 91 cm⁻¹. That relaxation, and any run in PBEsol with phonons or Berry phases, count in this record's times, but not in its values."]}, "run_times": {"this_property": ["r²SCAN+U finite-difference Γ-point phonons with their ground state (20 atoms, 64 k-points, spin-polarised): 6.2 min on 16 vCPUs (AMD EPYC).", "r²SCAN+U single point with Berry-phase polarisation, 31 runs (20 atoms, 120 k-points, spin-polarised): 13 to 43 s each on 16 vCPUs (AMD EPYC), summing to 17 min.", "HSE06 single point (20 atoms, 24 k-points, spin-polarised): 20 s on 16 vCPUs (AMD EPYC).", "HSE06 DFPT permittivity and Born charges with their ground state (20 atoms, 24 k-points, further k-points of its own for the field's response, spin-polarised): 5.3 min on 32 vCPUs (AMD EPYC).", "PBEsol+U single point (20 atoms, 36 k-points, spin-polarised): 10 s on 4 vCPUs (AMD EPYC).", "PBEsol+U single point (20 atoms, 150 k-points, spin-polarised): 14 s on 16 vCPUs (AMD EPYC).", "PBEsol+U relaxation (20 atoms, 36 k-points, spin-polarised, 5 steps): 17 s on 16 vCPUs (AMD EPYC).", "PBEsol+U single point with band energies, 2 runs (20 atoms, 150 k-points, spin-polarised): 20 s (bands at 49 k-points) and 30 s (bands at 146 k-points) on 16 vCPUs (AMD EPYC).", "PBEsol+U DFPT Γ-point phonons, permittivity and Born charges with their ground state (20 atoms, 64 k-points, further k-points of its own for the field's response, spin-polarised): 1.8 min on 16 vCPUs (AMD EPYC).", "Together these used 9.9 vCPU-hours."]}}